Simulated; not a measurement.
{"property": "hyperfine couplings of a paramagnetic defect, as ESR and ENDOR would see them", "host": "SiGe, ordered as zinc blende (the real alloy is random)", "formula": "SiGe", "defect": "Mn on a site of Si", "symbol": "Mn_Si", "charge": 0, "spin_S": "3/2", "method": "Every coupling is calculated by DFT, and not measured, in the plane-wave PAW program VASP 6.6.1 (a patched build), with the tensors as in Szász, Hornos, Marsman and Gali (Phys. Rev. B 88, 075202). Each is under its method's name: the screened hybrid HSE06; DD-PBE0, an unscreened hybrid with a share of 1/ε∞ = 0.081 of exact exchange (with ε∞ from HSE06 in our DFT code); the meta-GGA r²SCAN; or the GGA PBEsol. With less exact exchange a trapped carrier tends to spread further. The cell has 216 sites, on r²SCAN's lattice from our DFT code, with the Γ point alone, a cutoff of 400 eV and the PAW files Ge_GW, Mn_pv and Si_GW. The starting structure and the spin came from an earlier search over sites, shapes and spins, in r²SCAN and HSE06 in our DFT code. HSE06 relaxed it at that spin, aiming at forces under 0.05 eV/Å. Each method was then made self-consistent at that one structure and spin, from HSE06's orbitals. To show the one k-point's error, which is probably smaller in the hybrids, PBEsol was also run on a 2×2×2 Monkhorst–Pack mesh. The contact term includes VASP's perturbative term for the core's polarisation at Mn, which VASP finds with a GGA's potential in every method. It leaves out the frozen core's polarisation at Ge and Si. No quadrupole coupling is given for Ge, as the field gradient there depends too much on the PAW file or on spin–orbit coupling. No zero-field splitting is given, since this method can't give one for spins on heavier atoms or on separate anions. The calculation is scalar-relativistic, with no spin–orbit coupling, and so has no g shift and no orbital term. It has no vibrations either. Nuclear spins, moments and abundances are from EasySpin's table, after Stone (IAEA INDC(NDS)-0658 and 0650).", "lab_check": "For transition-metal guests' own nuclei, the method missed its check against 28 measured couplings: HSE06's median error in a coupling's size was 39%, with 8 within 30%. DD-PBE0's was 39%, r²SCAN's 51% and PBEsol's 48%. Even the 16 d³ and d⁵ ions of V to Fe, which have little orbital moment, were all too small in size in HSE06, by 30 to 57%. The 5 d⁷ and d⁸ ions of Co, Ni and Cu, whose orbital term is left out, were all too large, by 15 to 216%. For nuclei other than transition-metal guests' own, the method passed its check against 73 measured couplings of 45 centres: HSE06's median error in a coupling's size was 7%, with 65 within 30%. DD-PBE0's was 7%, r²SCAN's 10% and PBEsol's 19%. HSE06's median error in 16 measured quadrupole couplings' sizes was 8%, and 58 of 71 centres had the point group of their source's model. Signs weren't checked, and many of the measured values were read from abstracts or from others' tables. Another 8 measured centres have no finished calculation.", "known_error": "In tests in HSE06 on a few centres, the largest coupling of the atom with the most spin changed by up to 7% in a cell twice as large (5 centres, in SiC, AlN, Si₃N₄ and HfO₂), by up to 3% with a higher cutoff and finer grids (9 centres), and by under 1% when relaxed further (10). In the first two of those tests, weaker couplings changed by up to 11% and 6%. All of those were at the Γ point. For five more centres in smaller cells of InGaZnO₄, In₂O₃ and ZnO, three of them at a mean-value point, the higher cutoff and finer grids changed none by over 4%. In narrower gaps the spin reaches further, and the errors are larger: for Se⁺ in Si, in PBEsol, 512 sites on a mesh changed the nearest Si's coupling by about 20%, and a weaker one by over a factor of two. Each PAW file was tested on a few small radicals or free ions, against all-electron X2C in PySCF in the same functional, with the coupling's operator by our own code. Each isotope below has VASP's error in a for the worst test with s-like spin, and for the worst with pure p or d spin, whose a comes from polarisation alone, where there was such a test. Those errors are percentages of the all-electron HSE06 value, and a positive one lies on the side away from zero. With p or d spin, much of r²SCAN's and PBEsol's difference from HSE06 in a is this error in the core's treatment, so b and the atoms' spins compare the functionals more fairly. The field gradients weren't tested in that way. Quadrupole couplings of B, Zn, Ga, Ge and In may be somewhat off. Searching 47 defects again, with three times the random moves, found a state that was over 0.1 eV lower at 5 of their 154 stable charges (3%), all in oxides.", "definitions": "Couplings are for H = S·A·I, with the state's whole spin S, and include the sign of the isotope's magnetic moment. The isotropic part a is the contact term. The axial part b is half of the dipolar principal value of largest size, so an axial tensor has a + 2b along its axis and a − b across it. At g = 2, 28.0 MHz splits a line by 1 mT. Vzz is the electric field gradient's principal value of largest size, and η is |Vxx − Vyy|/|Vzz|. In the methods other than HSE06, b and Vzz are from the principal values whose axes lie nearest to HSE06's. An atom's spin is the net spin, in electrons, of all the space that is nearer to it than to any other atom, so a vacancy's is shared among its neighbours. The parts by angular momentum are those within its PAW sphere, which misses much of a diffuse orbital and can take in some of a neighbour's. Places are in Å from the defect's middle. They and the axes are in the Cartesian frame of the primitive cell below. A small v is a vacancy.", "notes": ["In HSE06 the opposed spins add to -1.03, with up to -0.21 on one atom. If that is a further unpaired electron, and not just polarisation, one determinant isn't a pure spin state, and these couplings lack the projection on to one, which can change them by a third or more.", "In PBEsol the largest coupling of the atom with the most spin differs between the one k-point and the mesh by 22% of the larger, so the other methods' values may be rough too.", "Spin lies in the d shell of Mn. Except in high-spin d⁵ and octahedral d³, the missing orbital term can change its couplings by up to a factor of three, or even their sign."], "structure_in_HSE06": {"in_words": "One Mn lies on a 4-fold site of Si, with 4 Ge at 2.45 to 2.51 Å.", "atoms_as_element_x_y_z_spin": ["Mn 0.00 0.00 0.00 4.32", "Ge 1.41 -1.41 1.42 0.00", "Ge -1.49 -1.36 -1.49 -0.21", "Ge 1.37 1.49 -1.49 -0.21", "Ge -1.49 1.49 1.37 -0.21"]}, "spin_on_all_atoms_by_element": {"HSE06": {"Ge": -0.98, "Mn": 4.32, "Si": -0.34}, "DD-PBE0": {"Ge": -0.7, "Mn": 3.97, "Si": -0.27}, "r²SCAN": {"Ge": -0.8, "Mn": 4.07, "Si": -0.27}, "PBEsol": {"Ge": -0.48, "Mn": 3.69, "Si": -0.21}, "PBEsol on the mesh": {"Ge": -0.53, "Mn": 3.7, "Si": -0.17}}, "isotopes": {"⁵⁵Mn": {"I": "5/2", "γ/2π_MHz/T": 10.529, "Q_barn": 0.33, "natural_abundance_percent": 100.0, "tests_on_radicals": {"with pure d spin": {"all_electron_a_in_HSE06_MHz": -291, "VASP's_error_percent": {"HSE06": -9, "r²SCAN": 13, "PBEsol": 0}}}}, "⁷³Ge": {"I": "9/2", "γ/2π_MHz/T": -1.49, "Q_barn": -0.19, "natural_abundance_percent": 7.73, "tests_on_radicals": {"with s-like spin": {"all_electron_a_in_HSE06_MHz": -209, "VASP's_error_percent": {"HSE06": 1, "r²SCAN": -2, "PBEsol": 1}}, "with pure p spin": {"all_electron_a_in_HSE06_MHz": -60.2, "VASP's_error_percent": {"HSE06": -3, "r²SCAN": -14, "PBEsol": 0}}, "VASP's_error_in_b_in_HSE06_percent": 1}}, "²⁹Si": {"I": "1/2", "γ/2π_MHz/T": -8.465, "natural_abundance_percent": 4.6832, "tests_on_radicals": {"with s-like spin": {"all_electron_a_in_HSE06_MHz": -416, "VASP's_error_percent": {"HSE06": 1, "r²SCAN": -5, "PBEsol": 2}}, "with pure p spin": {"all_electron_a_in_HSE06_MHz": -145, "VASP's_error_percent": {"HSE06": 3, "r²SCAN": -15, "PBEsol": 8}}, "VASP's_error_in_b_in_HSE06_percent": -1}}}, "about_the_shells": "No symmetry was imposed on the runs. The approximate point group has those of the crystal's operations that keep the nearby atoms within 0.07 Å (0.2 Å in a flexible network, if its bonds match), and the main spins and their couplings within 15%, in HSE06 or on a mesh if one was run. Spins and tensors are averaged over it, since the supercell and its k-point often have less symmetry than the defect. Where they split like nuclei by more than that, the group found is too low. A shell is the nuclei of one element that lie about as far from the defect's middle and whose principal values match within about 5% of the largest, by symmetry or by chance. Its values are their mean, and its place, neighbours and axis are those of one of them. Only the defect's own atoms, those with the most spin and the most strongly coupled are given, and none that lies nearly as close to the defect's image in the next cell. The values are for one frozen structure, whose spin can be gathered on fewer atoms than ESR finds. A real centre that hops or tunnels between like distortions shows their average, and one on another of the host's sites may differ.", "approximate_point_group": "C3v", "shells": [{"nucleus": "⁵⁵Mn", "count": 1, "role": "the defect's own and the one with the most spin in HSE06", "caution": "Some of these results are doubtful; see the notes after them.", "place_Å": "0.00 0.00 0.00", "neighbours": "4 Ge at 2.45 to 2.51 Å", "spin_on_each_atom": {"HSE06": 4.318, "DD-PBE0": 3.971, "r²SCAN": 4.068, "PBEsol": 3.692, "PBEsol on the mesh": 3.702}, "spin_in_its_sphere_in_HSE06": {"s": 0.043, "p": 0.011, "d": 4.026}, "isotropic_a_MHz": {"HSE06": -53.5, "DD-PBE0": -42.1, "r²SCAN": 22.9, "PBEsol": -38.0, "PBEsol on the mesh": -37.7}, "core's_part_of_a_in_HSE06_MHz": -348, "axial_b_MHz": {"HSE06": 13.4, "DD-PBE0": 12.8, "r²SCAN": 13.0, "PBEsol": 12.4, "PBEsol on the mesh": 1.71}, "principal_values_in_HSE06_MHz": [-66.9, -66.9, -26.7], "axis_of_b_in_HSE06": "-0.58 0.58 -0.58", "quadrupole_coupling_eQVzz/h_MHz": {"HSE06": -59.8, "DD-PBE0": -56.0, "r²SCAN": -56.4, "PBEsol": -51.8, "PBEsol on the mesh": -22.0}, "η_in_HSE06": 0.0, "notes_on_the_results": {"caution": ["Between the one k-point and the mesh, PBEsol differs by over a third in this shell's quadrupole coupling, so every method is rough there."]}}, {"nucleus": "⁷³Ge", "count": 3, "place_Å": "1.37 1.49 -1.49", "from_the_nearest_atom_with_the_most_spin_Å": 2.51, "neighbours": "3 Si at 2.37 to 2.40 Å and 1 Mn at 2.51 Å", "spin_on_each_atom": {"HSE06": -0.208, "DD-PBE0": -0.142, "r²SCAN": -0.161, "PBEsol": -0.091, "PBEsol on the mesh": -0.085}, "spin_in_its_sphere_in_HSE06": {"s": -0.017, "p": -0.141, "d": 0.005}, "isotropic_a_MHz": {"HSE06": 15.3, "DD-PBE0": 11.9, "r²SCAN": 12.7, "PBEsol": 10.8, "PBEsol on the mesh": 8.49}, "axial_b_MHz": {"HSE06": 4.19, "DD-PBE0": 2.96, "r²SCAN": 3.3, "PBEsol": 2.03, "PBEsol on the mesh": 1.89}, "principal_values_in_HSE06_MHz": [23.7, 11.3, 11.0], "axis_of_b_in_HSE06": "0.63 0.55 -0.55"}, {"nucleus": "²⁹Si", "count": 3, "place_Å": "-2.84 0.04 -2.83", "from_the_nearest_atom_with_the_most_spin_Å": 4.01, "neighbours": "4 Ge at 2.37 to 2.40 Å", "spin_on_each_atom": {"HSE06": 0.005, "DD-PBE0": 0.01, "r²SCAN": 0.012, "PBEsol": 0.013, "PBEsol on the mesh": 0.001}, "spin_in_its_sphere_in_HSE06": {"s": 0.003, "p": 0.004, "d": -0.001}, "isotropic_a_MHz": {"HSE06": -7.91, "DD-PBE0": -8.39, "r²SCAN": -9.08, "PBEsol": -8.96, "PBEsol on the mesh": -7.15}, "axial_b_MHz": {"HSE06": -0.76, "DD-PBE0": -0.9, "r²SCAN": -0.95, "PBEsol": -0.98, "PBEsol on the mesh": -0.28}, "principal_values_in_HSE06_MHz": [-9.44, -7.2, -7.1], "axis_of_b_in_HSE06": "-0.50 0.70 -0.50"}, {"nucleus": "⁷³Ge", "count": 1, "caution": "Some of these results are doubtful; see the notes after them.", "place_Å": "1.41 -1.41 1.42", "from_the_nearest_atom_with_the_most_spin_Å": 2.45, "neighbours": "3 Si at 2.38 Å and 1 Mn at 2.45 Å", "spin_on_each_atom": {"HSE06": -0.005, "DD-PBE0": 0.022, "r²SCAN": 0.014, "PBEsol": 0.04, "PBEsol on the mesh": -0.041}, "spin_in_its_sphere_in_HSE06": {"s": -0.006, "p": -0.027, "d": 0.004}, "isotropic_a_MHz": {"HSE06": 5.45, "DD-PBE0": 3.88, "r²SCAN": 4.28, "PBEsol": 4.78, "PBEsol on the mesh": 7.46}, "axial_b_MHz": {"HSE06": 0.01, "DD-PBE0": -0.38, "r²SCAN": -0.27, "PBEsol": -0.65, "PBEsol on the mesh": 1.08}, "principal_values_in_HSE06_MHz": [5.48, 5.44, 5.44], "notes_on_the_results": {"caution": ["Between the one k-point and the mesh, PBEsol differs by over a third in this shell's largest hyperfine coupling, so every method is rough there."]}}, {"nucleus": "²⁹Si", "count": 6, "place_Å": "-2.80 0.02 2.75", "from_the_nearest_atom_with_the_most_spin_Å": 3.92, "neighbours": "4 Ge at 2.40 to 2.41 Å", "spin_on_each_atom": {"HSE06": -0.023, "DD-PBE0": -0.017, "r²SCAN": -0.016, "PBEsol": -0.012, "PBEsol on the mesh": -0.004}, "spin_in_its_sphere_in_HSE06": {"s": 0.001, "p": -0.008, "d": -0.002}, "isotropic_a_MHz": {"HSE06": -3.87, "DD-PBE0": -4.32, "r²SCAN": -3.55, "PBEsol": -4.6, "PBEsol on the mesh": -6.14}, "axial_b_MHz": {"HSE06": 0.76, "DD-PBE0": 0.5, "r²SCAN": 0.49, "PBEsol": 0.28, "PBEsol on the mesh": 0.09}, "principal_values_in_HSE06_MHz": [-4.86, -4.39, -2.35], "axis_of_b_in_HSE06": "-0.65 -0.33 0.68"}, {"nucleus": "²⁹Si", "count": 3, "place_Å": "2.77 -2.77 0.02", "from_the_nearest_atom_with_the_most_spin_Å": 3.92, "neighbours": "4 Ge at 2.38 to 2.40 Å", "spin_on_each_atom": {"HSE06": -0.002, "DD-PBE0": 0.002, "r²SCAN": 0.001, "PBEsol": 0.006, "PBEsol on the mesh": 0.001}, "spin_in_its_sphere_in_HSE06": {"s": 0.001, "p": -0.003}, "isotropic_a_MHz": {"HSE06": -4.23, "DD-PBE0": -5.08, "r²SCAN": -4.74, "PBEsol": -5.54, "PBEsol on the mesh": -7.42}, "axial_b_MHz": {"HSE06": -0.31, "DD-PBE0": -0.28, "r²SCAN": -0.27, "PBEsol": -0.3, "PBEsol on the mesh": 0.07}, "principal_values_in_HSE06_MHz": [-4.84, -4.18, -3.66]}, {"nucleus": "²⁹Si", "count": 6, "place_Å": "5.52 0.02 -5.57", "from_the_nearest_atom_with_the_most_spin_Å": 7.84, "neighbours": "4 Ge at 2.40 Å", "spin_on_each_atom": {"HSE06": -0.013, "DD-PBE0": -0.011, "r²SCAN": -0.012, "PBEsol": -0.009, "PBEsol on the mesh": -0.004}, "spin_in_its_sphere_in_HSE06": {"p": -0.006}, "isotropic_a_MHz": {"HSE06": 1.01, "DD-PBE0": 0.76, "r²SCAN": 1.44, "PBEsol": 0.72, "PBEsol on the mesh": -0.77}, "axial_b_MHz": {"HSE06": 0.61, "DD-PBE0": 0.5, "r²SCAN": 0.53, "PBEsol": 0.4, "PBEsol on the mesh": 0.26}, "principal_values_in_HSE06_MHz": [2.23, 0.42, 0.37], "axis_of_b_in_HSE06": "0.68 -0.30 -0.67"}, {"nucleus": "⁷³Ge", "count": 6, "place_Å": "4.13 1.41 -4.18", "from_the_nearest_atom_with_the_most_spin_Å": 6.05, "neighbours": "4 Si at 2.40 to 2.41 Å", "spin_on_each_atom": {"HSE06": -0.025, "DD-PBE0": -0.019, "r²SCAN": -0.02, "PBEsol": -0.015, "PBEsol on the mesh": -0.009}, "spin_in_its_sphere_in_HSE06": {"s": -0.001, "p": -0.015, "d": -0.001}, "isotropic_a_MHz": {"HSE06": 0.71, "DD-PBE0": 0.35, "r²SCAN": 0.83, "PBEsol": 0.25, "PBEsol on the mesh": -1.0}, "axial_b_MHz": {"HSE06": 0.54, "DD-PBE0": 0.4, "r²SCAN": 0.44, "PBEsol": 0.29, "PBEsol on the mesh": 0.21}, "principal_values_in_HSE06_MHz": [1.79, 0.19, 0.16], "axis_of_b_in_HSE06": "0.65 0.46 -0.61"}], "agreement_between_methods": {"about": "Each is against HSE06. The overlap is 1 − Σ|s − s′|/Σ(|s| + |s′|) over all atoms, and is 1 where their spins are the same. The counts and the mean are over the shells above that have a principal value of 5 MHz or more in HSE06, and the mean is of the changes' sizes, in the principal value whose axis lies nearest to that of HSE06's largest.", "DD-PBE0": {"overlap_of_the_atoms'_spins": 0.93, "shells_with_the_same_sign_of_a": "4 of 4", "same_strongest_shell": true, "mean_change_in_the_largest_principal_value_percent": 23}, "r²SCAN": {"overlap_of_the_atoms'_spins": 0.95, "shells_with_the_same_sign_of_a": "3 of 4", "same_strongest_shell": true, "mean_change_in_the_largest_principal_value_percent": 45}, "PBEsol": {"overlap_of_the_atoms'_spins": 0.87, "shells_with_the_same_sign_of_a": "4 of 4", "same_strongest_shell": true, "mean_change_in_the_largest_principal_value_percent": 29}}, "host_crystal": {"space_group": "F-43m", "primitive_cell_Å": ["2.7734 -2.7734 0.0000", "-2.7734 0.0000 -2.7734", "2.7734 2.7734 0.0000"], "supercell_matrix": [[3, 6, 3], [3, 0, 3], [3, 0, -3]], "nearest_image_Å": 16.6}, "run_times": ["a rough start in PBEsol or PBEsol+U, an HSE06 relaxation, and the couplings in HSE06 and then in the three other methods, and in PBEsol on a mesh, in VASP (216 atoms): 29,348 s on 32 vCPUs (AMD EPYC)."]}